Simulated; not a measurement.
{"formula": "Ba6P2SBr2", "space_group": "C2/m", "property": "band gap", "method": {"name": "HSE06, without phonons or spin–orbit coupling", "program": "dft", "known_error": "In our tests HSE06 left no gap in two magnets that are measured to have one of about 1 eV or more."}, "notes": ["The calculation keeps the crystal's symmetry, so it could miss a gap that needs orbitals or charges to order, or atoms to pair."], "caution": "Some of these results are doubtful; see the notes after them.", "values": {"band_gap_eV": 0.0}, "structure": {"cell": {"a": 8.032, "b": 13.852, "c": 8.096, "beta": 109.35}, "sites": [["Ba", "4i", 0.2632, 0, 0.7787], ["Ba", "8j", 0.2426, 0.167, 0.2222], ["P", "4g", 0, 0.3319, 0], ["S", "2a", 0, 0, 0], ["Br", "4h", 0, 0.1665, 0.5]], "relaxed_in": "r²SCAN+rVV10", "starting_structure": "a calculated one from the Alexandria database"}, "ground_state": {"method": "r²SCAN+rVV10", "program": "dft", "energy_above_hull_meV_per_atom": 26, "band_gap_eV": 0.0, "magnetic_order": "ferromagnetic"}, "notes_on_the_results": {"notes": ["It isn't counted as a half-metal in HSE06: the majority spin has a gap of 0.11 eV, but the Fermi level lies at or beyond its upper edge.", "HSE06's run for the gap ends with other moments than the ground state's: the net moment per formula unit goes from 0.90 to 0.16 μB.", "The remaining notes are on the crystal's structure and ground state.", "DFT often gives a metal weak moments that the real one lacks, so this one's may not be real.", "The ground state's Fermi level lies about 0.4 eV above a gap of about 0.4 eV, with 1 electron between them for every 11 atoms."]}, "run_times": {"this_property": ["HSE06 single point with band energies (11 atoms, 36 k-points, bands at 7 k-points, spin-polarised): 87 s on 32 vCPUs (Intel Xeon)."]}}